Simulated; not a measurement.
{"formula": "Pd13P2", "space_group": "P-1", "property": "Bader charges", "method": {"name": "r²SCAN, with Bader's analysis of the density", "program": "our DFT code", "known_error": "In our tests on over 100 crystals, our DFT code's and VASP's mean charges of an element differed by 0.01 e in the median, and by about 0.3 e at most, in perchlorates, where our DFT code's match a calculation with all the electrons."}, "notes": ["Sites are numbered by element in the order of the structure's list, and are given only where an element's atoms differ by 0.05 e or more.", "A Bader charge is not an oxidation state: in a salt it's usually smaller, and in an alloy it also counts how the atoms share the space.", "Our own script averages the atoms' charges, and gives any maximum of the density on a bond between two like atoms of a non-metal or metalloid to those atoms.", "Electrons between the atoms, as in an electride, count as an atom's unless the density has a maximum there."], "structure": {"cell": {"a": 4.835, "b": 6.485, "c": 7.734, "alpha": 107.64, "beta": 91.24, "gamma": 99.26}, "sites": [["Pd", "1a", 0, 0, 0], ["Pd", "2i", 0.0765, 0.4404, 0.2958], ["Pd", "2i", 0.2191, 0.9061, 0.5634], ["Pd", "2i", 0.2256, 0.3964, 0.9334], ["Pd", "2i", 0.3202, 0.7971, 0.1952], ["Pd", "2i", 0.3661, 0.3528, 0.5839], ["Pd", "2i", 0.4548, 0.7771, 0.849], ["P", "2i", 0.1969, 0.1214, 0.3135]], "relaxed_in": "r²SCAN", "starting_structure": "a calculated one from the Alexandria database"}, "values": {"mean_charges_e": {"Pd": -0.06, "P": 0.36}, "charges_of_unlike_sites_e": {"Pd1": 0.0, "Pd2": -0.05, "Pd3": 0.02, "Pd4": -0.08, "Pd5": -0.1, "Pd6": -0.09, "Pd7": -0.07}, "mean_basin_volumes_Å3": {"Pd": 15.8, "P": 10.9}}, "ground_state": {"method": "r²SCAN", "program": "our DFT code", "energy_above_hull_meV_per_atom": 41, "magnetic_order": "none"}, "run_times": {"this_property": ["Our DFT code, r²SCAN single point with Bader charges (15 atoms, 420 k-points): 77 s on 16 vCPUs (Intel Xeon)."]}}